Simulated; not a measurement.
{"formula": "Ca11Al14O32", "space_group": "C2", "property": "point defect", "of": {"defect": "Si on Al's site", "site": ["Al", "4c", 0.0176, 0.1269, 0.2868]}, "method": {"name": "r²SCAN supercell at one k-point, searched from several starting structures in PBEsol, relaxed in VASP, given its energies by single points in our DFT code, corrected for its size, and set against HSE06's band edges", "program": "VASP 6.6.1 for the supercells' structures, with our DFT code for their energies, our DFT code for the band edges and the permittivity, and pydefect 0.10.1 for the correction", "known_error": "Twenty donors' levels were 0.15 eV from measured ones on average, but the seven deeper than 0.1 eV were 0.4 off and the worst 1.4; formation energies were 0.5 eV off for Schottky and Frenkel pairs, nearly all in halides, and a like calculation of neutral oxygen vacancies was 0.8 eV off. All those tests but the oxygen vacancies' had VASP's energies for the supercells, and not our DFT code's. The cells weren't relaxed again in our DFT code, which would usually change the energies only slightly."}, "notes": ["The remaining notes are on the crystal's structure and ground state.", "The gap in r²SCAN is typically 20 to 30% too narrow, by our tests."], "caution": "Some of these results are doubtful; see the notes after them.", "values": {"host_band_gap_eV": 4.9, "stable_charges": [1, 0], "transition_levels": [{"charges": "+1/0", "above_valence_band_eV": 4.7, "below_conduction_band_eV": 0.2, "kind": "shallow donor"}], "formation_energy_with_fermi_level_at_valence_band_top_eV": {"+1": -3.7, "0": 1.0, "-1": 6.69}, "formation_energy_with_fermi_level_in_mid_gap_eV": -1.25, "growth_for_these_energies": {"favours_the_defect": "most", "chemical_potentials_from_elements_at_0_K_eV": {"Si": 0.0, "Al": -0.67}, "in_equilibrium_with": ["the phases into which the crystal would decompose, in its place", "elemental Si", "solid CaAl₂O₄ from the Materials Project", "solid Ca₂SiO₄ from the Materials Project"]}}, "structure": {"cell": {"a": 16.972, "b": 11.986, "c": 11.945, "beta": 134.74}, "sites": [["Ca", "2a", 0, 0, 0], ["Ca", "2a", 0, 0.4742, 0], ["Ca", "2b", 0, 0.7275, 0.5], ["Ca", "4c", 0.1124, 0.8637, 0.8609], ["Ca", "4c", 0.1338, 0.3558, 0.3882], ["Ca", "4c", 0.2477, 0.1111, 0.6321], ["Ca", "4c", 0.2499, 0.6098, 0.8871], ["Al", "2a", 0, 0.7359, 0], ["Al", "2b", 0, 0.9886, 0.5], ["Al", "4c", 0.017, 0.5936, 0.2498], ["Al", "4c", 0.0176, 0.1269, 0.2868], ["Al", "4c", 0.1255, 0.3592, 0.8735], ["Al", "4c", 0.2263, 0.8772, 0.2124], ["Al", "4c", 0.2325, 0.8434, 0.7496], ["Al", "4c", 0.2492, 0.6098, 0.6251], ["O", "4c", 0.0325, 0.2602, 0.7382], ["O", "4c", 0.0434, 0.4652, 0.8492], ["O", "4c", 0.0556, 0.6449, 0.1548], ["O", "4c", 0.0622, 0.0582, 0.4525], ["O", "4c", 0.0644, 0.6787, 0.748], ["O", "4c", 0.0683, 0.0458, 0.8844], ["O", "4c", 0.0948, 0.8274, 0.034], ["O", "4c", 0.1008, 0.8968, 0.6555], ["O", "4c", 0.1475, 0.5534, 0.436], ["O", "4c", 0.1497, 0.1633, 0.3613], ["O", "4c", 0.1805, 0.4235, 0.2456], ["O", "4c", 0.1918, 0.0145, 0.2232], ["O", "4c", 0.1926, 0.7106, 0.6571], ["O", "4c", 0.2148, 0.4128, 0.8607], ["O", "4c", 0.2174, 0.3052, 0.0659], ["O", "4c", 0.2189, 0.2957, 0.6302]], "relaxed_in": "r²SCAN", "starting_structure": "a calculated one from the Materials Project"}, "ground_state": {"method": "r²SCAN", "program": "our DFT code", "energy_above_hull_meV_per_atom": 14, "magnetic_order": "none"}, "notes_on_the_results": {"notes": ["Charges from +1 to −1 were calculated, in a supercell of 57 atoms whose images lie 10.4 Å apart. There, at one mean-value k-point, away from Γ, VASP relaxed twelve defect structures with PBEsol, and then, with r²SCAN, the best at each charge that the defect held. A relaxation stops, often at its first step in the second functional, once it is predicted to gain under 4 meV more in the first or 8 meV in the second, and that gain is counted. One that runs out of steps may have up to 50 meV left. The size correction (after Kumagai and Oba) uses a static permittivity of 5.8 to 6.3 by axis. Of three sites it is on the one that is lowest at a charge of +1, by 0.33 and 0.52 eV in PBEsol. Its other charges were started only there, and on another site its levels may differ. Of the eight sites that Al has, only three were calculated.", "Aligned by the mean electrostatic potential, HSE06's valence-band top lies 0.75 eV below r²SCAN's, and its conduction-band bottom 0.33 eV above r²SCAN's, whose gap is 3.82 eV with the supercell's settings. Unless it is said below, a deep level stays put while those edges move, so its depth changes by that edge's shift.", "The formation energies and levels are from single points in our DFT code with r²SCAN, at the same k-point, on the structures that VASP relaxed: the perfect cell's and the defect's at charges of +1 and −1. The elements' energies are our DFT code's too, as the chemical potentials are. The structures, the spins, the orbitals that decide which states count and the band masses are VASP's. So are r²SCAN's own gap and band edges above. Any other structure's energy is VASP's, plus the two codes' difference at the nearest of those charges.", "The level (+1/0) is shallow: no deeper state of its electron was found by a search that began in PBEsol, and a hydrogen-like model with a calculated band mass of 0.54 free-electron masses binds it by roughly 0.2 eV. No negative state was found to be stable in the gap (though the crossing (+1/−1) lies only 0.30 eV inside the conduction band).", "At a charge of +1, it has 4 O at 1.62 to 1.67 Å, where Al had 4 O at 1.73 to 1.79 Å.", "At a charge of −1 it or the atoms near it can rearrange, but the best such structure that was found misses being stable by 0.80 eV where it comes nearest: it has 3 O at 1.67 to 1.70 Å, where Al had 4 O at 1.73 to 1.79 Å (of which 1 O is now 3.25 Å away), and lies 1.1 Å off the site.", "These energies put the crystal 14 meV per atom above its competing phases of other formulas, which is within the functional's error, so it is taken as level with them, which narrows the chemical potentials' range or fixes them.", "These further numbers aren't settled. A state at a charge of 0 isn't counted, since some of the charge is in a band. If it is counted, then by r²SCAN's own states, at +1, 0 and −1, (+1/0) lies 0.03 eV inside the conduction band. A carrier in a wide orbital is counted from its band edge there, and moves with it from r²SCAN to HSE06. The energy of so spread an electron depends on the cell. At its one k-point, the perfect crystal's lowest empty level lies 0.48 eV above the conduction-band bottom.", "O₂ is taken as no richer than at 1000 K and 1 bar, and all else is at 0 K. With the Fermi level less than 3.70 eV above the valence-band top its energy is below zero, so it would form until it had pushed the Fermi level back.", "Only the nearest neighbours are listed, so longer bonds may be left out. HSE06 often makes so wide a gap too narrow, by a few tenths of an eV or, in the widest, by over 2 eV, so levels may lie further from one edge or both than is given, and one just inside the true gap may be missed. The edges' error also passes into the formation energies of charged states, and of those with a shallow or localised carrier."]}, "run_times": {"this_property": ["Our DFT code, r²SCAN single point (57 atoms, 16 k-points): 16 s on 16 vCPUs (AMD EPYC).", "Our DFT code, r²SCAN single point, 3 runs (57 atoms, 1 k-point): from 13 s to 39 s (charged cell) on 4 vCPUs (Intel Xeon), summing to 77 s.", "Our DFT code, HSE06 single point (57 atoms, 2×2×2 k-mesh): 3.5 min on 32 vCPUs (AMD EPYC).", "Our DFT code, r²SCAN single point with band energies (57 atoms, 3×3×3 k-mesh, bands at 4 k-points): 28 s on 16 vCPUs (AMD EPYC).", "Our DFT code, r²SCAN DFPT Γ-point phonons, permittivity and Born charges with their ground state (57 atoms, 16 k-points, further k-points of its own for the field's response): 6.4 min on 16 vCPUs (AMD EPYC).", "pydefect, finite-size charge corrections, 11 runs: 1 to 2 s each on 4 vCPUs (AMD EPYC), summing to 21 s.", "Its runs, timed or not, include those on the perfect crystal, and any on an element, but not those behind its hull of competing phases."]}}